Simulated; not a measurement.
{"material": "amorphous Y₀.₉La₀.₁O₁.₅ on GaN", "family": "amorphous insulators on GaN and silicon carbide", "design": {"channel": "GaN", "host": "Y", "guest": "La", "share": 0.1, "nitrogen": 0}, "what": "one cell of amorphous Y₀.₉La₀.₁O₁.₅", "formula": "La4Y36O60", "method": "Quenched from the melt with the learned potential PET-MAD, which also gave the vibrations, and relaxed with its cell in r²SCAN (our DFT code). The gap with vibrations is from one snapshot, so its difference from the gap at rest is noisy. A gap is at Γ. It passes over one filled level for every 20 anions, and up to as many empty ones that are spread over fewer than ten atoms. The optical permittivity is from r²SCAN in VASP.", "check_against_measurements": {"summary": "Barriers for holes were compared with 18 photoemission values from three groups, mostly of simple oxides on GaN. A change of insulator within one group's values was 0.63 eV off, against 1.03 eV for predicting no change, but among the metal oxides alone it was hardly better than predicting no change. Barriers for electrons failed the same check (1.6 eV off, no better than no change), and oxynitrides, the interface's own dipole and the other properties are unchecked.", "properties": {"barrier for holes": {"bar": "missed, with an error in a change of 0.63 eV, where 0.5 was allowed and predicting no change gives 1.03", "least_change_taken_as_resolved": "0.65 eV"}}, "failed": {"barrier for electrons": "an error in a change of 1.63 eV, against a bar of 0.50 and 1.60 for predicting no change"}}, "known_limit": "Against 12 measured cases on GaN and SiC, ten of this method's conduction edges were within about 0.8 eV, as often high as low. MgO's was about 3 eV too low, and that of an oxide of Al and Ti 1.5 eV too high. So a change in the barrier for electrons between insulators was no better than predicting none.", "caveats": ["By our own rule, a cell is partly crystallised if its cations' strongest Bragg peak is over half a perfect crystal's. Glassy ones have 0.15 to 0.4 of it, and some lie between.", "The hybrid's gaps of these glasses can miss those of real films by about 2 eV either way. Silica's is 9.9 eV against a measured 8.9 (Afanas'ev and Stesmans, 2000), and MgO's barriers on GaN are 2.3 eV for holes and 0.1 for electrons, against a measured 1.2 and 2.8 (Supardan and colleagues, 2019)."], "quench_ps": 13.8, "partly_crystallised": false, "density_g_cm3": 5.033, "optical_permittivity_zz": 3.782, "gap_ev": {"r2scan": 4.009, "hse06": 4.988, "dielectric_dependent_pbe0": 5.849, "dielectric_dependent_pbe0_with_vibrations": 5.696}, "cations": {"La": {"anions_around": 5.75, "median_bond_angstrom": 2.431}, "Y": {"anions_around": 6.167, "median_bond_angstrom": 2.282}}, "largest_force_left_ev_angstrom": 0.052, "structure_from_learned_potential": {"lattice_angstrom": [[11.59, 0.0, 0.0], [0.0, 11.59, 0.0], [0.0, 0.0, 11.59]], "sites_fractional": [["La", 0.8061, 0.6731, 0.7445], ["Y", 0.9132, 0.6707, 0.3935], ["La", 0.948, 0.1838, 0.1864], ["Y", 0.2093, 0.0986, 0.784], ["Y", 0.1493, 0.6454, 0.1956], ["O", 0.6503, 0.5423, 0.827], ["O", 0.8754, 0.8746, 0.7165], ["Y", 0.8311, 0.8957, 0.5299], ["O", 0.698, 0.1607, 0.7085], ["O", 0.2216, 0.7715, 0.3196], ["O", 0.4777, 0.7286, 0.5497], ["O", 0.5262, 0.1747, 0.4956], ["O", 0.0703, 0.9694, 0.8495], ["Y", 0.8197, 0.4547, 0.9848], ["O", 0.4177, 0.986, 0.739], ["O", 0.1513, 0.1171, 0.3982], ["O", 0.3865, 0.9655, 0.4218], ["O", 0.0009, 0.4227, 0.9462], ["Y", 0.1675, 0.8947, 0.9963], ["O", 0.754, 0.7515, 0.2978], ["Y", 0.6306, 0.6478, 0.4432], ["O", 0.0091, 0.6724, 0.7167], ["La", 0.4087, 0.3908, 0.2286], ["O", 0.5581, 0.0937, 0.9239], ["Y", 0.4912, 0.6097, 0.7087], ["O", 0.2465, 0.5186, 0.3056], ["Y", 0.3256, 0.1446, 0.4721], ["Y", 0.5099, 0.376, 0.512], ["O", 0.2279, 0.746, 0.5819], ["O", 0.3327, 0.3268, 0.4222], ["O", 0.7292, 0.8306, 0.0725], ["O", 0.6104, 0.5257, 0.5915], ["O", 0.3567, 0.8215, 0.0545], ["Y", 0.4568, 0.9322, 0.9169], ["O", 0.4728, 0.7584, 0.8311], ["Y", 0.3377, 0.649, 0.4283], ["Y", 0.5132, 0.1506, 0.7428], ["Y", 0.3645, 0.8791, 0.594], ["O", 0.5482, 0.9202, 0.2068], ["O", 0.2945, 0.0405, 0.9494], ["Y", 0.5262, 0.4349, 0.9584], ["O", 0.1975, 0.2771, 0.8498], ["O", 0.5038, 0.3409, 0.7158], ["O", 0.79, 0.5258, 0.3925], ["O", 0.4813, 0.5827, 0.0652], ["Y", 0.1826, 0.3806, 0.0043], ["Y", 0.8843, 0.4158, 0.5063], ["Y", 0.6788, 0.1921, 0.0462], ["O", 0.696, 0.9825, 0.4253], ["O", 0.5495, 0.4737, 0.3542], ["Y", 0.0286, 0.354, 0.7706], ["O", 0.8719, 0.4454, 0.6993], ["O", 0.5827, 0.3489, 0.129], ["Y", 0.3509, 0.6631, 0.9466], ["O", 0.8808, 0.6329, 0.9305], ["O", 0.9703, 0.2848, 0.4001], ["O", 0.1145, 0.3477, 0.5893], ["O", 0.9936, 0.8362, 0.4641], ["O", 0.0371, 0.5363, 0.466], ["Y", 0.8701, 0.7125, 0.101], ["Y", 0.7192, 0.1496, 0.5251], ["Y", 0.7552, 0.9384, 0.2309], ["O", 0.4022, 0.1678, 0.2557], ["O", 0.8527, 0.1163, 0.0106], ["O", 0.139, 0.2612, 0.1474], ["O", 0.4727, 0.7063, 0.306], ["Y", 0.0447, 0.1568, 0.5482], ["Y", 0.0684, 0.6254, 0.9004], ["Y", 0.1427, 0.581, 0.6176], ["Y", 0.0815, 0.8489, 0.6964], ["O", 0.1586, 0.4968, 0.7821], ["O", 0.0548, 0.7581, 0.0598], ["O", 0.0159, 0.1708, 0.739], ["O", 0.7781, 0.714, 0.5473], ["O", 0.8856, 0.073, 0.5635], ["O", 0.3283, 0.1952, 0.6599], ["O", 0.7318, 0.5695, 0.1196], ["O", 0.3407, 0.5158, 0.5839], ["O", 0.204, 0.5651, 0.0338], ["Y", 0.3074, 0.3772, 0.722], ["Y", 0.3698, 0.8688, 0.2429], ["La", 0.8753, 0.0543, 0.8189], ["Y", 0.2872, 0.1446, 0.114], ["O", 0.7147, 0.3316, 0.524], ["O", 0.8286, 0.3347, 0.1352], ["O", 0.6958, 0.3309, 0.9103], ["O", 0.7011, 0.1264, 0.2278], ["O", 0.2102, 0.9778, 0.178], ["O", 0.1814, 0.9985, 0.6159], ["Y", 0.6919, 0.3822, 0.7222], ["Y", 0.5458, 0.0685, 0.3261], ["O", 0.3929, 0.5085, 0.8413], ["Y", 0.1475, 0.3796, 0.3982], ["Y", 0.712, 0.4308, 0.2458], ["Y", 0.594, 0.7136, 0.1509], ["Y", 0.1027, 0.941, 0.339], ["O", 0.9417, 0.9849, 0.2505], ["O", 0.9749, 0.6166, 0.2295], ["O", 0.1967, 0.7634, 0.855], ["O", 0.3607, 0.3244, 0.0422]]}, "structure_after_r2scan": {"lattice_angstrom": [[11.601, 0.056, -0.096], [0.056, 11.888, 0.146], [-0.096, 0.146, 11.286]], "sites_fractional": [["La", 0.7985, 0.682, 0.741], ["Y", 0.9413, 0.6845, 0.4023], ["La", 0.9678, 0.2138, 0.1933], ["Y", 0.2006, 0.0948, 0.7806], ["Y", 0.1544, 0.653, 0.1885], ["O", 0.6455, 0.5389, 0.8211], ["O", 0.8223, 0.8774, 0.7217], ["Y", 0.8287, 0.8983, 0.5259], ["O", 0.7041, 0.1909, 0.6785], ["O", 0.2061, 0.7704, 0.3354], ["O", 0.4902, 0.7096, 0.5615], ["O", 0.5328, 0.1635, 0.4939], ["O", 0.0593, 0.9636, 0.835], ["Y", 0.8126, 0.4621, 0.9875], ["O", 0.478, 0.9637, 0.7393], ["O", 0.1544, 0.0963, 0.421], ["O", 0.3931, 0.9596, 0.4209], ["O", 0.9904, 0.4133, 0.9434], ["Y", 0.1559, 0.8864, 0.9941], ["O", 0.92, 0.8348, 0.2785], ["Y", 0.6286, 0.6428, 0.439], ["O", 0.002, 0.6773, 0.7168], ["La", 0.3965, 0.3925, 0.2215], ["O", 0.5763, 0.1088, 0.9178], ["Y", 0.4934, 0.568, 0.6943], ["O", 0.2544, 0.5288, 0.3088], ["Y", 0.3276, 0.1398, 0.4719], ["Y", 0.5228, 0.3596, 0.4945], ["O", 0.2477, 0.7408, 0.5904], ["O", 0.3386, 0.3261, 0.4401], ["O", 0.713, 0.8243, 0.1368], ["O", 0.6266, 0.505, 0.5764], ["O", 0.2836, 0.7711, 0.0923], ["Y", 0.4742, 0.9535, 0.9411], ["O", 0.4945, 0.7693, 0.9577], ["Y", 0.3397, 0.6517, 0.4305], ["Y", 0.5267, 0.1416, 0.7243], ["Y", 0.3853, 0.8763, 0.5997], ["O", 0.4525, 0.9872, 0.1427], ["O", 0.2926, 0.024, 0.942], ["Y", 0.5139, 0.4174, 0.9562], ["O", 0.1936, 0.2688, 0.8431], ["O", 0.5031, 0.3489, 0.7], ["O", 0.7904, 0.5577, 0.3725], ["O", 0.4582, 0.5496, 0.0742], ["Y", 0.186, 0.3784, 0.9917], ["Y", 0.8737, 0.4319, 0.4848], ["Y", 0.6852, 0.1985, 0.0575], ["O", 0.694, 0.9703, 0.4066], ["O", 0.5363, 0.4856, 0.3473], ["Y", 0.0259, 0.346, 0.763], ["O", 0.8703, 0.4254, 0.6771], ["O", 0.578, 0.3445, 0.1332], ["Y", 0.3411, 0.6554, 0.9514], ["O", 0.8687, 0.6351, 0.9318], ["O", 0.986, 0.3102, 0.3926], ["O", 0.1325, 0.3309, 0.5934], ["O", 0.01, 0.8462, 0.5068], ["O", 0.0426, 0.5394, 0.4827], ["Y", 0.8666, 0.7132, 0.1185], ["Y", 0.7227, 0.1491, 0.4757], ["Y", 0.7942, 0.9741, 0.2235], ["O", 0.3907, 0.1779, 0.2727], ["O", 0.8466, 0.0908, 0.0662], ["O", 0.1564, 0.2641, 0.1455], ["O", 0.4787, 0.726, 0.2994], ["Y", 0.0211, 0.1652, 0.5189], ["Y", 0.0561, 0.6214, 0.903], ["Y", 0.1509, 0.5894, 0.6332], ["Y", 0.1029, 0.8444, 0.6874], ["O", 0.1517, 0.4858, 0.7877], ["O", 0.039, 0.754, 0.0479], ["O", 0.0152, 0.167, 0.7224], ["O", 0.7825, 0.7196, 0.5275], ["O", 0.8691, 0.0698, 0.5751], ["O", 0.3411, 0.1795, 0.6695], ["O", 0.7215, 0.5729, 0.1207], ["O", 0.3273, 0.5154, 0.5781], ["O", 0.1951, 0.5549, 0.0324], ["Y", 0.302, 0.36, 0.7054], ["Y", 0.3443, 0.8651, 0.2417], ["La", 0.8687, 0.0523, 0.79], ["Y", 0.2986, 0.1326, 0.1133], ["O", 0.72, 0.3288, 0.4348], ["O", 0.8216, 0.3374, 0.1387], ["O", 0.6985, 0.3329, 0.9133], ["O", 0.6817, 0.1337, 0.2446], ["O", 0.1859, 0.9811, 0.1756], ["O", 0.2274, 0.9733, 0.6386], ["Y", 0.6967, 0.3735, 0.7245], ["Y", 0.5287, 0.0537, 0.31], ["O", 0.3844, 0.506, 0.8365], ["Y", 0.1602, 0.3998, 0.4151], ["Y", 0.7003, 0.4278, 0.2519], ["Y", 0.5716, 0.6965, 0.1213], ["Y", 0.0809, 0.9377, 0.3429], ["O", 0.9329, 0.066, 0.3326], ["O", 0.9811, 0.6092, 0.2339], ["O", 0.1959, 0.7521, 0.851], ["O", 0.3643, 0.312, 0.0298]]}, "run_times": ["r²SCAN and HSE06 on the channel's crystal in our DFT code (4 atoms): 11 s on 16 vCPUs (Intel Xeon).", "melt, quench and vibrations of the glass with PET-MAD, 6 runs (100 atoms): 885 to 1,551 s each on 4 vCPUs (AMD EPYC, Intel Xeon).", "r²SCAN relaxation of the glass in our DFT code, 6 runs (100 atoms): 104 to 495 s each on 16 vCPUs (AMD EPYC, Intel Xeon).", "levels of the glass in our DFT code, once with HSE06 and twice with dielectric-dependent PBE0, 6 runs (100 atoms): 211 to 516 s each on 16 vCPUs (AMD EPYC, Intel Xeon).", "melt and quench of the insulator on the channel with PET-MAD, 10 runs (277 atoms): 616 to 2,309 s each on 16 vCPUs (AMD EPYC, Intel Xeon).", "r²SCAN relaxation of the stack in our DFT code, 10 runs (367 atoms): 325 to 949 s each on 16 vCPUs (AMD EPYC, Intel Xeon)."]}